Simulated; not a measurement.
{"film": "Ni", "face": "Ni(111)", "precursor": "Ni(CH2CHCH2)Cp", "co_reactants": ["HI", "H2"], "abbreviations": {"CpH": "cyclopentadiene, C5H6", "Cp": "cyclopentadienyl, C5H5"}, "about": "A calculated cycle of thermal atomic layer deposition (ALD), in growth on one face of the film itself, so it says nothing of nucleation on another material. Its values are calculated, and use a measurement only where they say so. The precursor and the process may never have been tried, and volatility wasn't calculated. * marks an adsorbed species, (g) a gas and (s) a solid. Formulas show which atoms are joined, and no multiple bonds.", "caveat": "In rev-vdW-DF2's tests of this slab with Cl, CO and an adatom, a finer k-mesh than the energies' moved an energy of adsorption by up to 0.01 eV (0.8%), a wider cell (where the site was the same) by 0.007 eV (0.4%), and more held layers by 0.01 eV (0.6%), where the percentages are of those energies' mean size. r²SCAN+rVV10 makes the clean slab a stronger magnet than rev-vdW-DF2 does (0.81 μB an atom against 0.65), and can stand apart on it: counted from CH₄ and H₂, it puts a C atom 0.48 eV higher, against at most 0.13 on the pure metals without spin.", "series": ["Thermal ALD on Ni(111) with HI and then H2, in which the metal's precursor changes", "Thermal ALD on Ni(111) from Ni(CH2CHCH2)Cp, in which the co-reactant changes", "Thermal ALD from Ni(CH2CHCH2)Cp and HI and then H2, in which the film or its face changes"], "conditions": "Ni(CH2CHCH2)Cp at 10 Pa for 2 s, then HI at 100 Pa for 10 s, then H2 at 100 Pa for 10 s, each followed by 5 s in vacuum.", "method": {"slab": "The slab was cut from the crystal at rev-vdW-DF2's lattice (a = 3.497 Å), and is 6.1 Å thick, with its lowest 50% of atoms held. It's a magnet in rev-vdW-DF2, with up to 0.7 μB on an atom, and the learned potentials that proposed its structures take no spin.", "dft": "Plane-wave PAW DFT in our DFT code. Each adsorbed fragment and each step was calculated alone on a slab about 11 to 14 Å wide. Learned potentials proposed poses and paths, and rev-vdW-DF2 gave the structures and the adsorbates' harmonic vibrations. r²SCAN+rVV10, optB88-vdW and RPBE are single points on those. optB88-vdW is close kin to rev-vdW-DF2, so their agreement shows little. RPBE has no dispersion, and can leave a molecule unbound on those structures, which acts as a false barrier to its landing, so its kinetics means little for bulky precursors.", "network": "The steps were listed by rule: the loss of each ligand, the scissions of small fragments, chosen transfers of H and of ligands, and the ways to volatile products. A step outside that list may be faster. A metal complex or silane that any of our cycles doses is taken only in the pose in which it lands, even where a step makes it on the face. Some have a form that is lower by 0.2 to about 2 eV, so such a step can be far too slow. A larger ligand breaks down only by the one or two routes that a rough search with the learned potential PET-MAD found easiest, and takes H in one order. That choice matters: for one Ru precursor, adding other cycles' carbon fragments cut the growth 7 to 600 times, and the precursor's own deposition thousands of times.", "rates": "Harmonic transition-state theory, on the adsorbates' own modes less a saddle's lowest, with those under 50 cm⁻¹ raised to that, and ideal gases with their full entropy. There's no tunnelling, and equivalent paths count once. Diffusion and a molecule's landing in its adsorbed state are assumed to have no barrier. An atom joins or leaves a solid, with no barrier, as a bare adatom. On a flat face a lone one usually lies well above the solid, so the last ligand may leave more easily at a real step or island. A metal atom can also do so with one of the face's O, as at a kink, and in a further run with one halogen. Either can give etching, which may or may not be real. Where DFT's layers of a compound film's own elements, or of Al or Zn, gather into islands, atoms also pass straight between those and the solids, which can speed etching as well as growth, though a step's values are a lone adatom's. Other atoms first have to leave theirs.", "simulation": "Our own mean-field rate equations, with 15 sites a nm² and nothing fitted to measurements, ran from the clean face for up to 100 cycles. Residues can go on building up for thousands, so even a growth that isn't marked as still changing may later fall, or stop. By-products never return, one with a metal, Si or B but no C or H leaves no faster than its vapour pressure in that functional allows (where it isn't also a reactant, and the calculated solids and 100 Pa of O2 can make it up; RPBE's is often many powers of ten above the others', and can give false etching), and the face keeps its structure. In a cycle, residues stay on top and block the face, and a solid that their chemical potentials favour is only noted. The precursor was also run by itself, on the steps that all its cycles on this face share, and once more with its metal's carbides, nitrides, oxides and phosphides free to grow and one atomic layer of the film within reach. Any carbon of its own can also become graphite, with no barrier, in a third such run, and in no other. In those three its own O, and its N except on a nitride, are crowded as its other fragments are. No other solid has a surface of its own, so the model can miss the growth of an oxide that ends a real window. The cycles ended sooner only where they repeated exactly, or were very slow to integrate. Any others are marked as still changing if their deposit varied by over 5% plus 0.005 atoms a nm² in the last 30, unless they swing. A swing's mean can depend on the time steps. Bare foreign adatoms that are under 1e-20 a site name no solid, unless the face also holds islands of them, or bare carbon chains.", "crowding": "A fragment's binding weakens as in DFT's layers of it, or of one with the same two or more atoms other than H, and steeply beyond the densest, which a small cell can make too sharp for a large ligand. Any other, and NH3, is raised by the layer's spreading pressure times its van der Waals footprint, and if it's volatile by at most its binding. Any attraction in DFT's layers is left out, unless single atoms gather into islands. A gas with a calculated vapour pressure counts as volatile above 1e-4 Pa, a sharp switch that can itself start or stop the growth. Only this cycle's own layers lend their curves, so another cycle on this face may crowd the same fragment differently. A molecule that may lie on top of the layer takes almost no room, so one that evaporates slowly can pile up past a layer. A metal complex's saddle is raised as its reactants are, and any other by the mean of its two sides. There are no hydrogen bonds between unlike species, so NH3 and H2O are hindered too much. In 5678 of our rev-vdW-DF2 calculations of a fragment or a saddle in a layer of another, made after this rule was chosen, the mean rise was 0.52 eV, and 0.80 eV by this rule, whose mean error was 0.50 eV (77% of the rises' mean size). 40% of those layers were of O, CO, Cl or F, and 75% on pure metals. A full layer can jam, since a step's products need their whole size in it, which can give a false lack of growth. Growth can be very sensitive to those sizes: making one residue 7% smaller cut one cycle's a hundredfold, and giving fragments that differ only in H their own sizes, in place of one, moved some onsets by over 200 K, in several functionals alike. The model also assumes that H crowds only H, that bare metal atoms crowd only each other, that a co-reactant's own O, N, halogen, Si, B, Al or Zn species crowd only each other (but for O beside a halide or oxide precursor), and that all the rest crowd each other. In DFT's layers those groups do crowd each other. The assumption stands in for a real layer's defects and for reactions on top of it, so the groups' amounts can add up to more than a real face holds. One further run has a single group. Where a layer was calculated in two cells, and its lone fragment binds more strongly in the wider one than in the narrower, that gain is left out, as is any smaller repulsion."}, "checks_against_measurements": ["This model missed our pass mark against published processes (70% of each outcome right, and temperatures within 50 K, better than guessing their median and 75% in order). So did an earlier version, whose cases guided its changes. It ran at its own doses, on flat faces, and is fitted to no case, but wasn't built blind to any. Growth counted, self-limited or not, at any temperature that the paper tried, unless one foreign solid stayed favoured. The figures are rev-vdW-DF2's. Its new cases are too few for a pass. Of 6 processes that grew the metal, it grew it in 3, but all of those are just old cases with one more dose. In 6 that grew an oxide or a nitride, it grew no metal, but nothing else either. For 7 precursors, its temperatures of decomposition were a mean 219 K from the published ones (42% of the absolute temperature; +162 K with its sign), or 120 K (23%; +40 K) if their carbon can become graphite, against 85 K for guessing their median. Many of the published ones are only upper bounds, and one is disputed. On the old cases, which are no test of the changes, it grew the metal in 19 of the 24 that did (RPBE in 4, and rev-vdW-DF2 in 2 if every adsorbate crowds every other), and wrongly in 3 of the 11 that didn't. It was off by 78 K (16%; +58 K) in 18 lowest reported temperatures of growth, against 47 K for guessing, and by 267 K (50%; +255 K) in 8 of decomposition, or 126 K (24%; +37 K) with graphite, against 86 K. Temperatures outside 50 to 650 °C count as those ends, and without graphite 9 of the 15 precursors didn't decompose below 650 °C. Most of the processes that grew the metal burn the ligands of Ru, Rh or Ir, and none confirms the model's growth from a chloride, or of a silicide or an aluminide.", "The model also missed our pass mark on published processes for Co, Cu, Ni, Pt, W and four nitrides, with no silicide or aluminide among them. They were listed beforehand, but the model was then changed after runs on closely related cycles, and a few weren't calculated. In rev-vdW-DF2 it grew the metal in 13 of 15 that did (7 if every adsorbate crowds every other, and 4 in RPBE), though two of those were only a Cu precursor's own decomposition. The count stayed at 13 until more of nitrogen's steps were added, which made it 14, but that came after these results had been seen, so the gain is no test. It grew the metal in just 2 of 12 more that had been set aside as poorer tests. It grew a conducting nitride in 2 of 10 that did, and only from 450 °C. Of 28 that gave an oxide, another nitride or nothing, it wrongly grew the conductor in 11 (4 with that crowding), and nothing in 14. With O₂ or O₃ as the only co-reactant, all 12 processes of Co, Cu, Ni and W really gave oxides, but it gave the metal in 7. It was off by a mean 122 K (23% of the absolute temperature; +89 K with its sign) in 11 lowest reported temperatures of growth, most of all on the nitrides, against 79 K for guessing their median. In 11 temperatures of decomposition, many only bounds and none on Cu or Ni, it was off by 264 K (51%; +264 K), or 135 K (26%; +84 K) with graphite, against 66 K. Those figures count as 650 °C the 2 that didn't grow below that, and the 7 that didn't decompose (1 with graphite).", "Against the tabulated enthalpies of 26 whole reactions of 12 precursors (halides, carbonyls and RuO₄), for each molecule of precursor, the mean absolute error was 1.57 eV (47% of the mean size) in rev-vdW-DF2, 1.59 (47%) in r²SCAN+rVV10, 1.94 (57%) in optB88-vdW and 1.76 (52%) in RPBE. Every one was too far uphill in every method, so the methods' spread doesn't show this error. VASP repeated three of them in all but RPBE, and was a further 0.05 to 0.36 eV uphill (2% to 13% of the error). In rev-vdW-DF2, 93 differences between them of over 0.3 eV (5.1 on average) were 15% off, and 95% had the right sign. So rev-vdW-DF2 missed our pass mark (0.5 eV and 15%). For 3 that burn two precursors' ligands, the mean absolute error was 5.53 eV (8.9% of the mean size) in rev-vdW-DF2, 4.46 (7.1%) in r²SCAN+rVV10, 5.67 (9.1%) in optB88-vdW and 4.88 (7.8%) in RPBE. So rev-vdW-DF2 missed our pass mark (the same).", "Against 15 barriers of small molecules on Ru, Rh, Ir and NiAl, derived from measurements (three are those of functionals that match molecular beams, one of them RPBE), the mean absolute error was 0.41 eV (46% of the mean size) in rev-vdW-DF2, 0.50 (55%) in r²SCAN+rVV10, 0.35 (39%) in optB88-vdW and 0.16 (18%) in RPBE. On average rev-vdW-DF2 put the 7 from the gas 0.56 eV (77%) too low, the 5 splittings on the surface 0.29 eV (31%) too low and the 3 recombinations 0.28 eV (22%) too high. In rev-vdW-DF2, 29 differences between them of over 0.2 eV (0.87 on average) were 58% off, and 86% had the right sign. So rev-vdW-DF2 missed our pass mark (0.2 eV and 25%, with differences under 50% off and 85% right in sign). RPBE met it. Trends between faces are barely tested. No measured case had a halogen, a precursor or a large ligand, or was on Mo or a silicide.", "Against 9 binding energies of H, O and small molecules on Ru, Rh and Ir, derived from measurements, the mean absolute error was 0.33 eV (29% of the mean size) in rev-vdW-DF2, 0.49 (43%) in r²SCAN+rVV10, 0.33 (29%) in optB88-vdW and 0.29 (25%) in RPBE. In rev-vdW-DF2, all of them were too strong. RPBE's error is mostly that of NH₃ and two alkanes, which it binds too weakly or not at all. In rev-vdW-DF2, 7 differences between them of over 0.2 eV (0.61 on average) were 25% off, and 100% had the right sign. So rev-vdW-DF2 missed our pass mark (0.2 eV and 25%, with differences under 50% off and 85% right in sign). Trends between faces are barely tested. No measured case had a halogen, a precursor or a large ligand, or was on Mo or a compound."], "this_network": {"fragments": 68, "steps": {"with a saddle": 83, "with no saddle on their lowest proposed path": 1, "with an estimated top": 3, "dropped, since a fragment of theirs falls apart by itself": 2}, "layers": 10}, "how_steps_are_given": "Each functional's list is the reaction energy and the barrier (electronic, in eV), and log10 of the rate constant per second at 200, 300 and 400 °C. All are for the bare face, and count from reactants that lie apart, so crowding changes them. A rate is the constant times each reactant's coverage, and a landing's is for one site at its dose's pressure. The bonds and the prefactor are rev-vdW-DF2's, and the prefactor goes with the electronic barrier at 300 °C. The lists of fastest steps rank only scissions, chosen transfers and desorption, and not additions or most other reverse steps, which may be faster.", "cycle": {"simulation": "rev-vdW-DF2's at 325 °C", "outcome": "self-limited growth", "its last cycle's balance for each Ni atom, to two figures, without traces but with side reactions, which an endless supply of gas can make huge": "1.1 Ni(CH2CHCH2)Cp(g) + 49000 HI(g) → Ni(s) + 0.15 NiI2(g) + 0.22 CpH(g) + 2.5 C2H4(g) + 25000 H2(g) + 25000 I2(g) + 3 CH4(g) + I(g)", "doubt": "For its gases to leave at 325 °C, the model's crowding has to weaken their binding: I2's by at least 2.1 eV and I's by at least 1.4 eV. On a real face they may stay, or react in another way.", "route": "One closed route along that cycle's net flows, for one unit of Ni. Others run beside it, so its net reaction needn't be the balance. On balance this route takes up no HI.", "net": {"reaction": "Ni(CH2CHCH2)Cp(g) + 3 H2(g) → Ni(s) + 4 C2H4(g)", "electronic energy, and free energy at 200, 300 and 400 °C with each gas at 1 bar, in eV": {"rev-vdW-DF2": [-0.39, -0.5, -0.6, -0.69], "r²SCAN+rVV10": [-0.44, -0.55, -0.65, -0.74], "optB88-vdW": [-0.54, -0.64, -0.75, -0.84], "RPBE": [-0.93, -1.04, -1.14, -1.23]}, "agreement": "The functionals agree on the sign at 300 °C, where they differ by up to 0.54 eV, or 69% of its mean size.", "by_other_methods": {"about": "Enthalpy at 298 K, partly from measurement. The gases and the solid's free atoms are in each method, in Gaussians, with rev-vdW-DF2's vibrations. The atoms condense by their elements' measured enthalpies of sublimation (CRC Handbook, 2000), and a compound forms from its elements in rev-vdW-DF2. It has no spin–orbit coupling, whose lowering of a heavy atom would put deposition further downhill. No rate or simulation uses it. Against the tabulated enthalpies of 12 reductions of gaseous halides and oxides by H₂, the mean absolute error was 0.46 eV (20% of the mean size) in ωB97M-V, 0.55 (23%) in ωB97M(2) and 0.35 (15%) in CCSD(T). So ωB97M-V missed our pass mark (0.5 eV and 15%). On the 26 reactions by which the slabs' methods were checked, the mean absolute error was 0.72 eV (21% of the mean size) in ωB97M-V, 0.85 (25%) in ωB97M(2) and 0.32 (9.4%) in CCSD(T). On the 3 that burn ligands, the mean absolute error was 1.68 eV (2.7% of the mean size) in ωB97M-V, 1.68 (2.7%) in ωB97M(2) and 0.32 (2.1%) in CCSD(T) (on the 1 that gave a value). No scored case had Rh or Ir. The double hybrid ωB97M(2) can break down on Ni and Co complexes: it gives 4.0 eV for Ni(CO)4 → Ni + 4 CO, over twice CCSD(T)'s 1.9. No scored case had Co.", "enthalpy_at_25_°C_eV": {"CCSD(T)": 0.05, "ωB97M-V": -1.0, "ωB97M(2)": 1.05}}}, "doses": [{"dose": "Ni(CH2CHCH2)Cp", "sum": "Ni(CH2CHCH2)Cp(g) → Ni(s) + 2 CCHCHC* + 3 H2(g)", "steps": [{"step": "Ni(CH2CHCH2)Cp(g) → Ni(CH2CHCH2)(Cp)*", "rev-vdW-DF2": [-1.08, 0.0, 3.8, 3.8, 3.7], "r²SCAN+rVV10": [-1.18, 0.0, 3.8, 3.8, 3.7], "optB88-vdW": [-1.03, 0.0, 3.8, 3.8, 3.7], "RPBE": [0.55, 0.55, -6.0, -4.9, -4.1]}, {"step": "Ni(CH2CHCH2)(Cp)* → Ni(cyclo[CCHCHCHCH])(CH2CHCH2)* + H*", "rev-vdW-DF2": [-1.73, 0.55, 8.1, 9.0, 9.6], "r²SCAN+rVV10": [-1.84, 0.5, 8.6, 9.3, 9.9], "optB88-vdW": [-1.71, 0.53, 8.3, 9.1, 9.7], "RPBE": [-1.18, 0.42, 9.5, 10.1, 10.6], "bonds_at_the_saddle": "C–H 1.65 Å", "log10_prefactor": 13.8}, {"step": "Ni(cyclo[CCHCHCHCH])(CH2CHCH2)* → Ni(CH2CHCH2)* + cyclo[CCHCHCHCH]*", "note": "Its lowest proposed path only rose, with no saddle, so the barrier is a lower bound for that path.", "rev-vdW-DF2": [0.91, 0.91, 4.4, 6.0, 7.1], "r²SCAN+rVV10": [1.04, 1.04, 3.0, 5.0, 6.4], "optB88-vdW": [0.88, 0.88, 4.7, 6.4, 7.4], "RPBE": [0.62, 0.69, 6.1, 7.3, 8.2], "log10_prefactor": 14.0}, {"step": "cyclo[CCHCHCHCH]* → CHCHCHCHC*", "rev-vdW-DF2": [-0.25, 0.58, 7.0, 8.0, 8.7], "r²SCAN+rVV10": [-0.37, 0.61, 6.7, 7.7, 8.5], "optB88-vdW": [-0.23, 0.65, 6.2, 7.4, 8.2], "RPBE": [-0.17, 0.7, 5.7, 6.9, 7.8], "bonds_at_the_saddle": "C–C 1.92 Å", "log10_prefactor": 13.1}, {"step": "CHCHCHCHC* → CHCCHCHC* + H*", "rev-vdW-DF2": [-0.28, 0.75, 6.7, 7.9, 8.8], "r²SCAN+rVV10": [-0.09, 0.98, 4.2, 5.9, 7.0], "optB88-vdW": [-0.24, 0.76, 6.6, 7.8, 8.6], "RPBE": [-0.29, 0.72, 7.0, 8.2, 9.0], "bonds_at_the_saddle": "C–H 1.52 Å", "log10_prefactor": 14.5}, {"step": "CHCCHCHC* → CCHCHC* + CH*", "rev-vdW-DF2": [0.39, 1.11, 1.4, 3.4, 4.8], "r²SCAN+rVV10": [0.41, 1.06, 1.9, 3.8, 5.2], "optB88-vdW": [0.43, 1.18, 0.7, 2.8, 4.3], "RPBE": [0.55, 1.32, -0.8, 1.6, 3.3], "bonds_at_the_saddle": "C–C 1.93 Å", "log10_prefactor": 13.2}, {"step": "Ni(CH2CHCH2)* → Ni* + CH2CHCH2*", "rev-vdW-DF2": [0.11, 0.42, 7.8, 8.5, 9.0], "r²SCAN+rVV10": [-0.05, 0.32, 8.9, 9.4, 9.8], "optB88-vdW": [0.26, 0.46, 7.4, 8.1, 8.7], "RPBE": [0.72, 0.9, 2.7, 4.3, 5.4], "bonds_at_the_saddle": "Ni–C 2.65 Å", "log10_prefactor": 12.2}, {"step": "CH2CHCH2* → CH2CHCH* + H*", "rev-vdW-DF2": [0.0, 0.55, 8.3, 9.1, 9.7], "r²SCAN+rVV10": [0.01, 0.59, 7.9, 8.8, 9.4], "optB88-vdW": [0.04, 0.6, 7.8, 8.7, 9.4], "RPBE": [0.07, 0.62, 7.5, 8.5, 9.2], "bonds_at_the_saddle": "C–H 1.75 Å", "log10_prefactor": 14.0}, {"step": "CH2CHCH* → CHCHCH* + H*", "rev-vdW-DF2": [-0.13, 0.45, 9.5, 10.1, 10.6], "r²SCAN+rVV10": [-0.06, 0.5, 8.9, 9.7, 10.3], "optB88-vdW": [-0.11, 0.49, 9.0, 9.8, 10.3], "RPBE": [-0.05, 0.51, 8.8, 9.6, 10.2], "bonds_at_the_saddle": "C–H 1.70 Å", "log10_prefactor": 14.1}, {"step": "CHCHCH* → C2H2* + CH*", "rev-vdW-DF2": [-0.28, 0.75, 5.2, 6.6, 7.6], "r²SCAN+rVV10": [-0.17, 0.81, 4.7, 6.1, 7.1], "optB88-vdW": [-0.23, 0.83, 4.5, 6.0, 7.0], "RPBE": [-0.25, 0.81, 4.7, 6.1, 7.2], "bonds_at_the_saddle": "C–C 1.98 Å", "log10_prefactor": 13.2}, {"step": "2 CH* → C2H2*", "rev-vdW-DF2": [-0.32, 0.75, 5.0, 6.5, 7.4], "r²SCAN+rVV10": [-0.52, 0.66, 6.0, 7.3, 8.1], "optB88-vdW": [-0.28, 0.78, 4.6, 6.1, 7.2], "RPBE": [-0.31, 0.78, 4.7, 6.2, 7.2], "bonds_at_the_saddle": "C–C 1.90 Å", "log10_prefactor": 13.0}, {"step": "C2H2* → CHC* + H*", "times": "2", "rev-vdW-DF2": [0.31, 1.13, 2.9, 4.8, 6.1], "r²SCAN+rVV10": [0.29, 1.13, 2.9, 4.8, 6.2], "optB88-vdW": [0.34, 1.17, 2.4, 4.4, 5.8], "RPBE": [0.39, 1.24, 1.7, 3.9, 5.3], "bonds_at_the_saddle": "C–H 1.77 Å", "log10_prefactor": 14.7}, {"step": "2 CHC* → CCHCHC*", "rev-vdW-DF2": [-0.29, 1.1, 1.1, 3.2, 4.6], "r²SCAN+rVV10": [-0.21, 1.11, 1.0, 3.1, 4.5], "optB88-vdW": [-0.34, 1.11, 1.0, 3.1, 4.6], "RPBE": [-0.37, 1.12, 0.9, 3.0, 4.5], "bonds_at_the_saddle": "C–C 1.98 Å", "log10_prefactor": 12.8}, {"step": "2 H* → H2*, with no saddle by assumption", "times": "3", "note": "Many starts of H2* fell apart as they relaxed on the learned potential PET-MAD, so the simulation lets it split and rejoin with no saddle, beside any path that has one. DFT didn't test that.", "reaction_energy_eV": {"rev-vdW-DF2": 0.82, "r²SCAN+rVV10": 0.85, "optB88-vdW": 0.79, "RPBE": 0.76}}, {"step": "H2* → H2(g)", "times": "3", "rev-vdW-DF2": [0.26, 0.26, 11.8, 12.2, 12.4], "r²SCAN+rVV10": [0.35, 0.35, 10.9, 11.4, 11.7], "optB88-vdW": [0.2, 0.2, 12.5, 12.7, 12.9], "RPBE": [0.0, 0.0, 13.0, 13.1, 13.1], "log10_prefactor": 14.4}, {"step": "Ni* → Ni(s)", "reaction_energy_eV": {"rev-vdW-DF2": -1.17, "r²SCAN+rVV10": -1.26, "optB88-vdW": -1.11, "RPBE": -1.05}}]}, {"dose": "H2", "sum": "2 CCHCHC* + 6 H2(g) → 4 C2H4(g)", "steps": [{"step": "CCHCHC* → 2 CHC*", "times": "2", "rev-vdW-DF2": [0.29, 1.38, -0.5, 2.0, 3.8], "r²SCAN+rVV10": [0.21, 1.32, 0.2, 2.5, 4.2], "optB88-vdW": [0.34, 1.45, -1.2, 1.4, 3.3], "RPBE": [0.37, 1.49, -1.6, 1.1, 3.0], "bonds_at_the_saddle": "C–C 1.98 Å", "log10_prefactor": 14.2}, {"step": "H2(g) → H2*", "times": "6", "rev-vdW-DF2": [-0.26, 0.0, 5.8, 5.7, 5.7], "r²SCAN+rVV10": [-0.35, 0.0, 5.8, 5.7, 5.7], "optB88-vdW": [-0.2, 0.0, 5.8, 5.7, 5.7], "RPBE": [0.0, 0.0, 4.2, 4.4, 4.5]}, {"step": "H2* → 2 H*, with no saddle by assumption", "times": "6", "note": "Many starts of H2* fell apart as they relaxed on the learned potential PET-MAD, so the simulation lets it split and rejoin with no saddle, beside any path that has one. DFT didn't test that.", "reaction_energy_eV": {"rev-vdW-DF2": -0.82, "r²SCAN+rVV10": -0.85, "optB88-vdW": -0.79, "RPBE": -0.76}}, {"step": "CHC* + H* → C2H2*", "times": "4", "rev-vdW-DF2": [-0.31, 0.82, 5.1, 6.6, 7.7], "r²SCAN+rVV10": [-0.29, 0.84, 4.9, 6.5, 7.6], "optB88-vdW": [-0.34, 0.83, 4.9, 6.5, 7.6], "RPBE": [-0.39, 0.85, 4.8, 6.3, 7.5], "bonds_at_the_saddle": "C–H 1.77 Å", "log10_prefactor": 13.8}, {"step": "C2H2* + H* → CH2CH*", "times": "4", "rev-vdW-DF2": [0.68, 0.93, 3.0, 4.7, 6.0], "r²SCAN+rVV10": [0.66, 0.91, 3.1, 4.8, 6.0], "optB88-vdW": [0.59, 0.93, 3.0, 4.7, 6.0], "RPBE": [0.53, 0.88, 3.4, 5.1, 6.3], "bonds_at_the_saddle": "C–H 1.27 Å", "log10_prefactor": 12.9}, {"step": "CH2CH* + H* → C2H4*", "times": "4", "rev-vdW-DF2": [-0.02, 0.58, 7.2, 8.3, 9.1], "r²SCAN+rVV10": [-0.04, 0.58, 7.2, 8.4, 9.1], "optB88-vdW": [-0.08, 0.58, 7.1, 8.3, 9.1], "RPBE": [-0.13, 0.57, 7.3, 8.4, 9.2], "bonds_at_the_saddle": "C–H 1.75 Å", "log10_prefactor": 13.4}, {"step": "C2H4* → C2H4(g)", "times": "4", "rev-vdW-DF2": [1.1, 1.1, 5.0, 7.0, 8.3], "r²SCAN+rVV10": [1.29, 1.29, 3.0, 5.3, 6.9], "optB88-vdW": [1.01, 1.01, 5.9, 7.8, 9.0], "RPBE": [0.24, 0.24, 13.0, 13.1, 13.1], "log10_prefactor": 16.7}]}]}, "competing_reactions": {"fastest_steps_of_each_reactant_and_ligand": {"Ni(CH2CHCH2)(Cp)*": [{"step": "Ni(CH2CHCH2)(Cp)* → Ni(cyclo[CCHCHCHCH])(CH2CHCH2)* + H*", "values": "as above"}, {"step": "Ni(CH2CHCH2)(Cp)* → Ni(CH2CHCH2)* + (Cp)*", "rev-vdW-DF2": [-1.5, 8.1, 8.8, 9.3], "r²SCAN+rVV10": [-1.48, 0.52, 7.5, 8.3, 8.9], "optB88-vdW": [-1.55, 0.48, 8.0, 8.7, 9.2], "RPBE": [-1.3, 0.77, 4.9, 6.1, 7.0], "bonds_at_the_saddle": "Ni–C 1.99 Å", "log10_prefactor": 12.9}, {"step": "Ni(CH2CHCH2)(Cp)* → Ni(CH2CHCH)(Cp)* + H*", "rev-vdW-DF2": [-1.61, 0.55, 7.8, 8.6, 9.2], "r²SCAN+rVV10": [-1.85, 0.51, 8.2, 8.9, 9.5], "optB88-vdW": [-1.55, 0.55, 7.8, 8.6, 9.2], "RPBE": [-1.2, 0.4, 9.4, 9.9, 10.3], "bonds_at_the_saddle": "C–H 1.50 Å", "log10_prefactor": 13.4}, {"step": "Ni(CH2CHCH2)(Cp)* → Ni(CH2CHCH2)Cp(g)", "rev-vdW-DF2": [1.08, 1.08, 5.5, 7.4, 8.8], "r²SCAN+rVV10": [1.18, 1.18, 4.4, 6.5, 8.0], "optB88-vdW": [1.03, 1.03, 6.1, 7.9, 9.1], "RPBE": [-0.55, 0.0, 13.0, 13.1, 13.1], "log10_prefactor": 16.9}], "HI*": [{"step": "HI* → H* + I*, with no saddle by assumption", "note": "Many starts of HI* fell apart as they relaxed on the learned potential PET-MAD, so the simulation lets it split and rejoin with no saddle, beside any path that has one. DFT didn't test that.", "reaction_energy_eV": {"rev-vdW-DF2": -1.99, "r²SCAN+rVV10": -2.26, "optB88-vdW": -1.96, "RPBE": -1.89}}, {"step": "HI* → HI(g)", "rev-vdW-DF2": [0.61, 0.61, 8.7, 9.7, 10.4], "r²SCAN+rVV10": [0.66, 0.66, 8.1, 9.2, 10.0], "optB88-vdW": [0.59, 0.59, 8.9, 9.8, 10.5], "RPBE": [-0.05, 0.0, 13.0, 13.1, 13.1], "log10_prefactor": 15.0}], "H2*": [{"step": "H2* → 2 H*", "rev-vdW-DF2": [-0.82, 0.07, 13.0, 13.1, 13.1], "r²SCAN+rVV10": [-0.85, 0.07, 13.0, 13.1, 13.1], "optB88-vdW": [-0.79, 0.1, 12.8, 12.9, 12.9], "RPBE": [-0.76, 0.09, 12.9, 13.0, 13.0], "bonds_at_the_saddle": "H–H 1.13 Å", "log10_prefactor": 13.7}, {"step": "H2* → H2(g)", "values": "as above"}], "CH2CHCH2*": [{"step": "CH2CHCH2* → CH2CHCH* + H*", "values": "as above"}], "(Cp)*": [{"step": "(Cp)* → CHCHCHCHCH*", "rev-vdW-DF2": [0.52, 0.9, 3.6, 5.2, 6.3], "r²SCAN+rVV10": [0.49, 0.91, 3.6, 5.1, 6.3], "optB88-vdW": [0.61, 0.97, 2.9, 4.6, 5.8], "RPBE": [0.7, 1.02, 2.4, 4.2, 5.4], "bonds_at_the_saddle": "C–C 2.04 Å", "log10_prefactor": 13.2}, {"step": "(Cp)* → cyclo[CCHCHCHCH]* + H*", "rev-vdW-DF2": [0.67, 1.19, 2.2, 4.2, 5.6], "r²SCAN+rVV10": [0.68, 1.25, 1.6, 3.7, 5.1], "optB88-vdW": [0.72, 1.24, 1.6, 3.7, 5.2], "RPBE": [0.74, 1.28, 1.2, 3.4, 4.9], "bonds_at_the_saddle": "C–H 1.89 Å", "log10_prefactor": 14.7}]}, "the_precursor_alone": {"about": "One dose and purge of the precursor on the clean face at 400 °C, in rev-vdW-DF2's simulation.", "gases_given_off_less_taken_up_per_nm2": {"H2(g)": 6.8, "Ni(CH2CHCH2)Cp(g)": -2.2, "C2H2(g)": 0.0097}, "left_on_each_nm2": {"CCHCHC*": 2.3, "CCHCCHC*": 0.99, "CHCCHC*": 0.78}, "one_of_its_routes": "Ni(CH2CHCH2)Cp(g) → Ni(s) + 2 CCHCHC* + 3 H2(g)", "steps": [{"step": "Ni(CH2CHCH2)Cp(g) → Ni(CH2CHCH2)(Cp)*", "values": "as above"}, {"step": "Ni(CH2CHCH2)(Cp)* → Ni(cyclo[CCHCHCHCH])(CH2CHCH2)* + H*", "values": "as above"}, {"step": "Ni(cyclo[CCHCHCHCH])(CH2CHCH2)* → Ni(CH2CHCH2)* + cyclo[CCHCHCHCH]*", "values": "as above"}, {"step": "cyclo[CCHCHCHCH]* → CHCHCHCHC*", "values": "as above"}, {"step": "CHCHCHCHC* → CHCCHCHC* + H*", "values": "as above"}, {"step": "CHCCHCHC* → CCHCHC* + CH*", "values": "as above"}, {"step": "Ni(CH2CHCH2)* → Ni* + CH2CHCH2*", "values": "as above"}, {"step": "CH2CHCH2* → CH2CHCH* + H*", "values": "as above"}, {"step": "CH2CHCH* → CHCHCH* + H*", "values": "as above"}, {"step": "CHCHCH* → C2H2* + CH*", "values": "as above"}, {"step": "2 CH* → C2H2*", "values": "as above"}, {"step": "C2H2* → CHC* + H*", "times": "2", "values": "as above"}, {"step": "2 CHC* → CCHCHC*", "values": "as above"}, {"step": "2 H* → H2*, with no saddle by assumption", "times": "3", "values": "as above"}, {"step": "H2* → H2(g)", "times": "3", "values": "as above"}, {"step": "Ni* → Ni(s)", "values": "as above"}]}, "by_thermodynamics": {"about": "Each reactant's most favourable overall reaction by itself or with the film, whatever its rate, among the calculated solids and this network's gases, by rev-vdW-DF2's free energy at 300 °C.", "Ni(CH2CHCH2)Cp": {"reaction": "Ni(CH2CHCH2)Cp(g) → Ni(s) + 11/2 C(s) + 5/2 CH4(g)", "electronic energy, and free energy at 200, 300 and 400 °C with each gas at 1 bar, in eV": {"rev-vdW-DF2": [-4.39, -5.11, -5.25, -5.38], "r²SCAN+rVV10": [-4.53, -5.25, -5.39, -5.52], "optB88-vdW": [-4.5, -5.22, -5.36, -5.49], "RPBE": [-3.59, -4.31, -4.45, -4.57]}, "agreement": "The functionals agree on the sign at 300 °C, where they differ by up to 0.94 eV, or 18% of its mean size."}, "HI": {"reaction": "1/2 Ni(s) + HI(g) → 1/2 NiI2(s) + 1/2 H2(g)", "electronic energy, and free energy at 200, 300 and 400 °C with each gas at 1 bar, in eV": {"rev-vdW-DF2": [-0.57, -0.11, -0.03, 0.06], "r²SCAN+rVV10": [-0.88, -0.43, -0.34, -0.26], "optB88-vdW": [-0.7, -0.25, -0.16, -0.08], "RPBE": [-0.14, 0.31, 0.4, 0.48]}, "agreement": "The functionals disagree on the sign at 300 °C, where they differ by up to 0.74 eV, or 318% of its mean size."}, "H2": "none"}, "decomposition_in_the_gas": {"method": "Single points in Gaussian bases in our DFT code, on PBE0-D3(BJ) structures, for the single steps that a search with the learned potential OrbMol-v2 found likeliest. Saddles have transition-state theory's rates, and bonds that break without one a ceiling, from rejoining at every collision. The rates are for 10 Pa of the vapour in 100 Pa of N2, and are forward ones alone, so less is lost where the products rejoin. Surfaces, chains and routes of several steps aren't counted, and can be far faster. Against 5 measured rates of silanes' and aluminium alkyls' eliminations at high pressure, the rates were off by a mean factor of 18.1 in ωB97M-V, 19.8 in PBE0-D3(BJ) and 86.0 in r²SCAN-D4. As free-energy barriers, in ωB97M-V, 8 differences between them of over 0.2 eV (0.68 on average) were 29% off, and 100% had the right sign. So ωB97M-V missed our pass mark (tenfold, with differences under 50% off and 85% right in sign). No transition metal's rate was checked, nor the slowing at low pressure. These rates aren't in the simulation.", "Ni(CH2CHCH2)Cp": {"fastest_at_400_°C": "Ni(CH2CHCH2)Cp → NiHCp + CH2CCH2", "doubts": ["Some of these results are doubtful; see the notes after them."], "log10 of a ceiling on the calculated channels' forward rate per second at 200, 300 and 400 °C": {"ωB97M-V": [-7.3, -2.6, 0.7], "PBE0-D3(BJ)": [-8.6, -3.6, -0.2], "r²SCAN-D4": [-12.4, -6.8, -2.9], "ωB97M(2)": [-23.1, -15.6, -10.4], "CCSD(T)": [-15.0, -8.9, -4.7]}, "notes_on_the_results": {"doubts": ["The fastest channel, Ni(CH2CHCH2)Cp → NiHCp + CH2CCH2, needs a change of spin, so its real rate may be lower by many powers of ten.", "ωB97M-V's energy of Ni(CH2CHCH2)Cp → NiHCp + CH2CCH2 is 70 kJ/mol below CCSD(T)'s 337 (both electronic), so the main value is unsure.", "The energy of Ni(CH2CHCH2)Cp → NiHCp + CH2CCH2 by ωB97M(2) lies 97 kJ/mol outside the other functionals' 267 to 313 (all electronic). Either side may be wrong."]}}, "HI": {"fastest_at_400_°C": "HI → H + I", "log10 of a ceiling on the calculated channels' forward rate per second at 200, 300 and 400 °C": {"ωB97M-V": [-24.1, -18.8, -15.0], "PBE0-D3(BJ)": [-24.3, -18.9, -15.1], "r²SCAN-D4": [-24.6, -19.2, -15.3], "ωB97M(2)": [-24.9, -19.4, -15.6], "CCSD(T)": [-25.1, -19.6, -15.7]}}, "H2": {"fastest_at_400_°C": "H2 → 2 H", "log10 of a ceiling on the calculated channels' forward rate per second at 200, 300 and 400 °C": {"ωB97M-V": [-39.8, -31.6, -25.8], "PBE0-D3(BJ)": [-38.0, -30.1, -24.5], "r²SCAN-D4": [-39.4, -31.3, -25.6], "ωB97M(2)": [-39.8, -31.6, -25.8], "CCSD(T)": [-40.2, -31.9, -26.1]}}}}, "simulated_growth": {"about": "Simulated every 25 °C. Growth is the metal's atoms a nm² in the last cycle, and counts from 0.15. It's unlimited, as in chemical vapour deposition, if it's over 30 or if a dose of the precursor by itself still deposits over a quarter as much after 200 to 1,900 s of it, on the shared steps, which lack any traps or routes that this cycle's add. That deposit may then still be changing, by tenfold or more. What one reactant deposits otherwise is named at about that share, and etching is a net loss of the metal. Such rates assume an endless supply of gas. Self-limited growth needn't be saturated, since the cycle may clear the residues that stop a reactant by itself. A window is where growth is self-limited, the metal's share of the deposit is within 9 at.% of the film's, the precursor doesn't go on depositing with its residues, and no foreign solid is named. One is named only if it's favoured at the end of every dose (in unlimited growth, of the precursor's), among the elements and the incomplete set of compounds, nearly all binary, that were calculated. The face also has to hold over one atom a nm² of each of its foreign elements, even if only in whole ligands, so a solid may be favoured within a window too. Of several, the one that gains most for each of its atoms is named, though another may be more stable. All four functionals put every checked deposition from a halide, a carbonyl or RuO4 too far uphill, by about half of its enthalpy's mean size, so a lack of growth, or etching, may be false even where they agree.", "doubt": "The precursor's carbon has no sink in the model's main runs, so any that stays shuts the face, and limits the growth by assumption. A lack of deposition by the precursor alone, or a window's upper end, is therefore no sign that it's stable. In the other limit, if its carbon can also become graphite with no barrier, which may be too easy, the precursor alone first goes on depositing at 300 °C in rev-vdW-DF2. Only bare C atoms and chains become graphite, so any other fragments can jam the face, and delay that by over 100 K.", "rev-vdW-DF2": {"outcomes": {"50 to 175 °C": "no growth of Ni, with solid C favoured", "200 to 250 °C": "self-limited growth, with solid C favoured", "275 to 375 °C": "self-limited growth", "400 to 650 °C": "etching"}, "°C": [100, 150, 200, 250, 300, 350, 400], "Ni in a cycle": [0.092, 0.067, 0.15, 1.7, 2.0, 1.6], "Ni from the precursor alone, with no sink for its carbon": [0, 0, 0, 0, 0, 0, 0], "Ni from the precursor alone, if its residues can form solids, and its carbon graphite, with no barrier": [0, 0, 0, 0, 3.8, 17, 400], "C left in broken ligands by its first dose": [12, 14, 16, 17, 17, 17, 17], "at_175_°C_where_the_cycles_give_no_growth": {"left_on_each_nm2": {"I*": 4.8, "CCHCHC*": 2.5, "CHCCHC*": 0.92, "CCHCCHC*": 0.52}, "most_limiting_step": "CpH* → CpH(g), in the dose and purge of H2. Its barrier on the bare face is 1.73 eV. Made ten times faster both ways, it raises the growth a few cycles later from 0.072 to 0.17, the most of 36 tried that pile up no residue. Over the last 20 of 200 more cycles the mean growth is 0.17 with that haste, and 0.072 without."}}, "r²SCAN+rVV10": {"outcomes": {"50 °C": "no growth of Ni, with solid NiI2 favoured", "75 to 100 °C": "no growth of Ni", "125 °C": "no growth of Ni, with solid C favoured", "150 to 225 °C": "self-limited growth, with solid C favoured", "250 to 375 °C": "self-limited growth", "400 to 650 °C": "etching"}, "°C": [100, 150, 200, 250, 300, 350, 400], "Ni in a cycle": [0.017, 0.52, 0.55, 2.1, 2.2, 2.0, -1.2], "Ni from the precursor alone, with no sink for its carbon": [0, 0, 0.013, 0, 0, 0, 0], "Ni from the precursor alone, if its residues can form solids, and its carbon graphite, with no barrier": [0, 0, 0.021, 2.8, 9.4, 28, 540], "C left in broken ligands by its first dose": [11, 12, 13, 17, 18, 18, 18], "at_125_°C_where_the_cycles_give_no_growth": {"left_on_each_nm2": {"I*": 5.7, "Ni(cyclo[CCHCHCHCH])(CH2CHCH2)*": 1.4, "H*": 0.83, "CHCHCCHC*": 0.26}, "most_limiting_step": "Ni(cyclo[CCHCHCHCH])(CH2CHCH2)* → Ni(CH2CHCH2)* + cyclo[CCHCHCHCH]*, in the dose and purge of H2. Its barrier on the bare face is 1.04 eV. Made ten times faster both ways, it raises the growth a few cycles later from 0.13 to 0.34, the most of 32 tried that pile up no residue. Over the last 20 of 200 more cycles the mean growth is 0.34 with that haste, and 0.13 without."}}, "optB88-vdW": {"outcomes": {"50 to 125 °C": "no growth of Ni, with solid C favoured", "150 to 250 °C": "self-limited growth, with solid C favoured", "275 to 325 °C": "self-limited growth", "350 to 650 °C": "etching"}, "°C": [100, 150, 200, 250, 300, 350, 400], "Ni in a cycle": [0.058, 0.28, 0.29, 0.85, 1.4, -1.4, -11], "Ni from the precursor alone, with no sink for its carbon": [0, 0.0061, 0, 0, 0, 0, 0], "Ni from the precursor alone, if its residues can form solids, and its carbon graphite, with no barrier": [0, 0.0061, 0, 0, 2.7, 14, 260], "C left in broken ligands by its first dose": [12, 13, 16, 16, 17, 17, 17], "at_125_°C_where_the_cycles_give_no_growth": {"left_on_each_nm2": {"I*": 5.1, "CCHCHC*": 2.0, "CHCCHC*": 0.88, "CCHCCHC*": 0.69}, "most_limiting_step": "CpH* → CpH(g), in the dose and purge of H2. Its barrier on the bare face is 1.64 eV. Made ten times faster both ways, it raises the growth a few cycles later from 0.12 to 0.23, the most of 31 tried that pile up no residue. Over the last 20 of 200 more cycles the mean growth is 0.31 with that haste, and 0.12 without."}}, "RPBE": {"outcomes": {"50 to 150 °C": "no growth of Ni", "175 to 650 °C": "etching"}, "°C": [100, 150, 200, 250, 300, 350, 400], "Ni in a cycle": [0, -0.036, -2.1, -47, -350, -1000, -2100], "Ni from the precursor alone, with no sink for its carbon": [0, 0, 0, 0, 0, 0, 0], "Ni from the precursor alone, if its residues can form solids, and its carbon graphite, with no barrier": [0, 0, 0, 0, 0, 0, 0], "C left in broken ligands by its first dose": [0, 0, 0, 0, 0, 0, 0], "at_150_°C_where_the_cycles_give_no_growth": {"left_on_each_nm2": {"I*": 4.7}}}, "rev-vdW-DF2, if every adsorbate crowds every other": {"50 to 100 °C": "no growth of Ni", "125 to 150 °C": "no growth of Ni, with solid C favoured", "175 °C": "no growth of Ni", "200 to 250 °C": "no growth of Ni, with solid C favoured", "275 °C": "self-limited growth", "300 to 325 °C": "no growth of Ni", "350 to 650 °C": "etching"}, "rev-vdW-DF2, if a metal atom can join or leave the film with one halogen, as at a kink": {"50 to 175 °C": "no growth of Ni, with solid C favoured", "200 to 250 °C": "self-limited growth, with solid C favoured", "275 to 375 °C": "self-limited growth", "400 to 650 °C": "etching"}}, "one_simulated_cycle": {"about": "Cycle 3 of rev-vdW-DF2's simulation at 325 °C, on each nm². Only the largest amounts are given.", "doses": [{"dose": "Ni(CH2CHCH2)Cp", "gases_given_off_less_taken_up": {"H2(g)": 6.7, "Ni(CH2CHCH2)Cp(g)": -2.2}, "left_after_its_purge": {"I*": 4.7, "CCHCHC*": 2.8, "CHCCHC*": 0.74, "CCHCCHC*": 0.6}}, {"dose": "HI", "gases_given_off_less_taken_up": {"HI(g)": -93000, "H2(g)": 46000, "I2(g)": 46000, "I(g)": 1.9, "NiI2(g)": 0.28, "CpH(g)": 0.092}, "left_after_its_purge": {"I*": 4.8, "CCHCHC*": 2.4, "CCHCCHC*": 0.82, "CHCCHC*": 0.78}}, {"dose": "H2", "gases_given_off_less_taken_up": {"H2(g)": -18, "CH4(g)": 5.7, "C2H4(g)": 4.7, "CpH(g)": 0.32, "HI(g)": 0.04, "CH3CHCH2(g)": 0.015}, "left_after_its_purge": {"I*": 4.7}}]}, "simulated_window_up_to_400_°C": {"rev-vdW-DF2": "275 to 375 °C", "r²SCAN+rVV10": "250 to 375 °C", "optB88-vdW": "275 to 325 °C", "RPBE": "none", "agreement": "The functionals disagree on whether there is one.", "rev-vdW-DF2, if every adsorbate crowds every other": "275 °C", "rev-vdW-DF2, if a metal atom can join or leave the film with one halogen, as at a kink": "275 to 375 °C", "what the precursor's own deposition leaves of each window if its carbon can also become graphite with no barrier": {"rev-vdW-DF2": "275 °C", "r²SCAN+rVV10": "275 °C", "optB88-vdW": "275 °C"}, "caveat": "Within rev-vdW-DF2's window, a long dose of the precursor by itself favours solid C. It might go on decomposing on that solid, which the model can't show, so a real window may end far lower.", "solids_within_a_cycle": "At 325 °C rev-vdW-DF2 favours solid C after Ni(CH2CHCH2)Cp, by 0.97 eV an atom; and C after HI, by 0.68 eV an atom. The model keeps such atoms on top, for another dose to remove, so a real film may be less pure, or that solid.", "self-limited growth, without the window's other conditions": {"rev-vdW-DF2": "200 to 375 °C", "r²SCAN+rVV10": "150 to 375 °C", "optB88-vdW": "150 to 325 °C", "RPBE": "none"}}}